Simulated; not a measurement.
{"formula": "C18H7F5", "space_group": "C2/c", "property": "orbital make-up of the electronic states", "method": {"name": "r²SCAN+rVV10, with Löwdin's projections of the states", "program": "our DFT code", "known_error": "In our tests on 61 crystals, our DFT code and VASP agreed within 0.05 eV on a centre and 1 point on a share nine times in ten, but another choice of orbitals often changes a share by 10 to 60% of itself, and typically moves a centre by 0.1 eV, or by 0.3 for an early metal's d and 0.7 for a metal's p."}, "notes": ["Our DFT code projects the states on free atoms' orbitals, made orthogonal by Löwdin's method, and our own script averages over energy, so counts and shares are approximate.", "A shell's centre is the mean energy of the middle 80% of its filled states, over all its element's atoms, and its marks are the means around their 10% and 90% points. Its count includes its share of the bonds, so a formally empty shell has one too.", "What a shell has below the lowest energy that is counted, as in the 2s bands of N, O and F, is left out, so its count can be short.", "Energies are from the valence-band top, and states are counted down to −12 eV. A shell may have gaps between its marks, so its centre is a mean and needn't be a level. Weight in a distant band can pull a mark far out, and the centre too.", "The shares of the highest filled and the lowest empty state are means over any states that are degenerate with them. Those within 0.3 eV can differ, since a flatter band nearby can outweigh that state.", "The rest of the states lies in shells that aren't named, such as most elements' outer s, or in no orbital, as between the atoms."], "caution": "The crystal's structure or ground state is in some doubt; see the notes after the results.", "values": {"filled_shells": {"C 2p": {"electrons_per_atom": 2.6, "centre_eV": -5.2, "lower_mark_eV": -9.8, "upper_mark_eV": -1.0}, "H 1s": {"electrons_per_atom": 0.7, "centre_eV": -5.93, "lower_mark_eV": -9.9, "upper_mark_eV": -3.4}, "F 2p": {"electrons_per_atom": 5.1, "centre_eV": -6.92, "lower_mark_eV": -9.8, "upper_mark_eV": -4.2}}, "shares_within_0.3_eV_of_the_valence_band_top_percent": {"C 2p": 98, "F 2p": 1, "the rest": 1}, "shares_within_0.3_eV_of_the_conduction_band_bottom_percent": {"C 2p": 96, "F 2p": 2, "the rest": 2}, "shares_of_the_highest_filled_state_percent": {"C 2p": 99, "the rest": 1}, "shares_of_the_lowest_empty_state_percent": {"C 2p": 97, "the rest": 3}}, "structure": {"cell": {"a": 6.843, "b": 30.453, "c": 6.656, "beta": 102.69}, "sites": [["C", "4e", 0, 0.0022, 0.25], ["C", "4e", 0, 0.0421, 0.25], ["C", "4e", 0, 0.0881, 0.25], ["C", "4e", 0, 0.1803, 0.25], ["C", "4e", 0, 0.7856, 0.25], ["C", "4e", 0, 0.9563, 0.25], ["C", "8f", 0.111, 0.1143, 0.7864], ["C", "8f", 0.172, 0.0705, 0.8059], ["C", "8f", 0.1772, 0.1122, 0.3147], ["C", "8f", 0.178, 0.1576, 0.3144], ["C", "8f", 0.1878, 0.1949, 0.8155], ["C", "8f", 0.2368, 0.1505, 0.8308], ["H", "4e", 0, 0.7499, 0.25], ["H", "8f", 0.1055, 0.3571, 0.1144], ["H", "8f", 0.176, 0.441, 0.1427], ["H", "8f", 0.1873, 0.2825, 0.1403], ["F", "4e", 0, 0.224, 0.25], ["F", "8f", 0.1492, 0.4087, 0.6232], ["F", "8f", 0.1513, 0.3201, 0.6254]], "relaxed_in": "r²SCAN+rVV10", "starting_structure": "a measured one from the Crystallography Open Database"}, "ground_state": {"method": "r²SCAN+rVV10", "program": "our DFT code", "energy_above_hull_meV_per_atom": 405, "magnetic_order": "none"}, "notes_on_the_results": {"notes": ["The remaining notes are on the crystal's structure and ground state.", "Its volume ends 5% smaller than in the measured structure from which it began. The calculation leaves out thermal and zero-point expansion.", "In our tests on crystals of molecules, so narrow a gap in r²SCAN+rVV10 was typically 25 to 40% narrower than HSE06's, which may itself be too narrow."]}, "run_times": {"this_property": ["Our DFT code, r²SCAN+rVV10 single point with density of states (60 atoms, 4×4×4 k-mesh, 9×9×9 k-mesh for the density of states): 6.4 min on 16 vCPUs (Intel Xeon)."]}}